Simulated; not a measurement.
{"formula": "LaFeO3", "space_group": "R-3c", "property": "surface energy and band edges", "of": {"face": "(1 1 -2 0)", "termination": "2 O, with O at 0.81 Å beneath it as cut"}, "method": {"name": "r²SCAN+U (U = 2.5 eV on Fe) on a slab, with HSE06 for the band edges that are marked so", "program": "dft", "known_error": "Magnets with a gap are untested, and on ten faces of other crystals ionisation energies were on average 0.8 eV too low in r²SCAN and 0.4 eV off in HSE06, and up to 1.7 and 1.1 too low. No slab in those tests had a U."}, "notes": ["The slab was started in the crystal's magnetic order, and no other was tried at the face.", "The band edges are the crystal's own, and leave out the face's states in the gap.", "The moments are sizes, for each element's outermost atoms, however deep those lie. Each is within a sphere whose radius is about 0.4 of its atom's shortest bond, so a change in that bond at the face changes the value by that alone.", "The cut breaks 13.8 La–O (2.41 to 2.79 Å) and 9.2 Fe–O (2.00 Å) bonds per nm², for the two new faces together.", "With a U, the d or f electrons at a face may have several states, and no other was sought.", "The slab is bare and stoichiometric. A learned potential (PET-OMat) chose its cut and starting positions, from which r²SCAN+U relaxed it, with its middle held. A reconstruction may have been missed.", "The remaining notes are on the crystal's structure and ground state.", "A real form can lie above another if it is made at high pressure or temperature. DFT can also misrank two forms, as r²SCAN puts rutile above anatase, and hcp Co above bcc.", "In our tests on oxides, the gap in r²SCAN with a U missed measured ones by 0.5 eV on average, and was about as often too wide as too narrow.", "r²SCAN+U can choose the wrong magnetic order, or give one to a crystal that really has none."], "caution": "Some of these results are doubtful; see the notes after them.", "values": {"surface_energy_J_per_m2": 1.16, "ionisation_energy_eV": 5.92, "electron_affinity_eV": 3.16, "ionisation_energy_hse06_eV": 6.53, "electron_affinity_hse06_eV": 2.8, "gap_at_face_eV": 2.6, "filled_surface_states_above_valence_top_eV": 0.16, "tensile_surface_stress_averaged_over_directions_N_per_m": 1.7, "outer_atoms_move_out_from_slab_middle_A": {"O": -0.26}, "moment_within_spheres_of_topmost_atoms_μB": {"Fe": 3.78}, "their_moment_within_spheres_in_the_crystal_μB": {"Fe": 3.92}}, "structure": {"cell": {"a": 5.596, "c": 13.454}, "sites": [["La", "6a", 0, 0, 0.25], ["Fe", "6b", 0, 0, 0], ["O", "18e", 0.4301, 0, 0.25]], "relaxed_in": "r²SCAN+U (U = 2.5 eV on Fe)", "starting_structure": "a measured one from the Crystallography Open Database", "slab": {"atoms": 60, "thickness_A": 16.8, "surface_cell": {"a": 5.53, "b": 7.87, "gamma": 91.0}}}, "ground_state": {"method": "r²SCAN+U", "program": "dft", "energy_above_hull_meV_per_atom": 6, "magnetic_order": "antiferromagnetic"}, "notes_on_the_results": {"notes": ["Relaxed in a learned potential, the crystal itself gains a little by distorting, which may have lowered this surface energy by up to 0.06 J/m².", "The remaining notes are on the crystal's structure and ground state.", "The crystal lies 6 meV per atom above another structure of this formula, a measured one (COD 1561805) in space group Pnma."]}, "run_times": {"this_property": ["The learned potential PET-OMat, first guess at the structure, which DFT may not use (10 atoms): 7 s on 4 vCPUs (Intel Xeon).", "The learned potential PET-OMat, screening and relaxations of candidate slabs, 3 runs (at most 96 atoms): from 63 s (1 face) to 3.7 min (13 faces) on 16 vCPUs (AMD EPYC), summing to 6.2 min.", "r²SCAN+U relaxation in a fixed cell, 6 runs (spin-polarised, cell with vacuum): from 34 s (40 atoms, 9 k-points, 6 steps) to 3.8 min (100 atoms, 6 k-points, 7 steps) on 16 vCPUs (AMD EPYC), summing to 8.2 min.", "r²SCAN+U single point, 10 runs (spin-polarised): from 14 s (40 atoms, 6 k-points, cell with vacuum) to 3.0 min (100 atoms, 12 k-points, cell with vacuum) on 16 vCPUs (AMD EPYC), summing to 8.3 min.", "r²SCAN+U single point, 2 runs (10 atoms, 108 k-points, spin-polarised): 19 to 20 s each on 4 vCPUs (AMD EPYC).", "r²SCAN+U single point with band energies, 3 runs (12 k-points, spin-polarised, cell with vacuum): from 1.9 min (60 atoms, bands at 29 k-points) to 6.1 min (100 atoms, bands at 22 k-points) on 16 vCPUs (AMD EPYC), summing to 9.9 min.", "r²SCAN+U single point with band energies (10 atoms, 4×4×4 k-mesh, bands at 1 k-point, spin-polarised): 8 s on 4 vCPUs (AMD EPYC).", "HSE06 single point (10 atoms, 4×4×4 k-mesh, spin-polarised): 12 s on 16 vCPUs (AMD EPYC).", "HSE06 single point, 3 runs (6 k-points, spin-polarised, cell with vacuum): from 2.5 min (40 atoms) to 5.5 min (60 atoms) on 16 vCPUs (AMD EPYC), summing to 11 min.", "Together these used 12 vCPU-hours.", "These runs were for 3 cuts of its faces together."]}}